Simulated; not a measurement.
{"formula": "NaClO4", "space_group": "Cmcm", "property": "infrared spectrum", "method": {"name": "r²SCAN, from the harmonic vibrations at Γ and the Born charges", "program": "dft", "known_error": "In our tests of r²SCAN on 200 measured infrared and Raman lines of 41 crystals, half of the frequencies were within 1.6% and nine in ten within 7%, soft ones worst, but no intensity was compared with a measurement."}, "notes": ["By symmetry, the optical modes are 6Ag + 5B1g + 2B2g + 5B3g, seen in Raman spectra alone; 4B1u + 5B2u + 4B3u, seen in infrared spectra alone; and 2Au, seen in neither.", "Only a few kinds of bond are examined in naming a mode's motion, so it may also stretch others.", "The lines are at their harmonic, transverse frequencies. Stability away from Γ wasn't calculated. Intensities are areas, averaged over directions and for a mole of the formula as it's written. A relative one has the largest as 100, and is null where symmetry forbids the line. Brackets give the direction of the field that is absorbed. Only the main shares of the kinetic energy are given.", "The remaining notes are on the crystal's structure and ground state.", "The gap in r²SCAN is typically 20 to 30% too narrow, by our tests."], "caution": "Some of these results are doubtful; see the notes after them.", "structure": {"cell": {"a": 7.051, "b": 6.375, "c": 7.044}, "sites": [["Na", "4c", 0, 0.1571, 0.25], ["Cl", "4c", 0, 0.6605, 0.25], ["O", "8f", 0, 0.2057, 0.5842], ["O", "8g", 0.1664, 0.5274, 0.25]], "relaxed_in": "r²SCAN", "starting_structure": "a measured one from the Crystallography Open Database"}, "values": {"infrared_active_lines": 13, "strongest_line_cm-1": 1103, "its_intensity_km_per_mol": 637, "total_intensity_km_per_mol": 2170, "highest_polar_longitudinal_frequency_cm-1": 1207, "lines": [{"frequency_cm-1": 35, "symmetry": "B1g", "relative_intensity": null, "raman_active": true, "kinetic_energy": "O 56%, Cl 29%, Na 15%", "motion": "shifts ClO₄ groups"}, {"frequency_cm-1": 83, "symmetry": "B3g", "relative_intensity": null, "raman_active": true, "kinetic_energy": "O 65%, Na 22%"}, {"frequency_cm-1": 84, "symmetry": "Ag", "relative_intensity": null, "raman_active": true, "kinetic_energy": "O 47%, Cl 27%, Na 26%", "motion": "shifts ClO₄ groups"}, {"frequency_cm-1": 99, "symmetry": "B1g", "relative_intensity": null, "raman_active": true, "kinetic_energy": "O 74%, Na 26%", "motion": "turns ClO₄ groups"}, {"frequency_cm-1": 102, "symmetry": "Au", "relative_intensity": null, "raman_active": false, "kinetic_energy": "O 100%", "motion": "turns ClO₄ groups"}, {"frequency_cm-1": 102, "symmetry": "B2g", "relative_intensity": null, "raman_active": true, "kinetic_energy": "O 100%", "motion": "turns ClO₄ groups"}, {"frequency_cm-1": 104, "symmetry": "B3g", "relative_intensity": null, "raman_active": true, "kinetic_energy": "O 78%, Cl 21%", "motion": "shifts ClO₄ groups"}, {"frequency_cm-1": 117, "symmetry": "B3u (∥ a)", "relative_intensity": 4, "raman_active": false, "kinetic_energy": "O 69%, Na 30%", "motion": "turns ClO₄ groups"}, {"frequency_cm-1": 122, "symmetry": "B1u (∥ c)", "relative_intensity": 1, "raman_active": false, "kinetic_energy": "O 88%", "motion": "turns ClO₄ groups"}, {"frequency_cm-1": 151, "symmetry": "B1g", "relative_intensity": null, "raman_active": true, "kinetic_energy": "Na 59%, O 35%"}, {"frequency_cm-1": 151, "symmetry": "B2u (∥ b)", "relative_intensity": 16, "raman_active": false, "kinetic_energy": "Na 81%"}, {"frequency_cm-1": 152, "symmetry": "B3u (∥ a)", "relative_intensity": 8, "raman_active": false, "kinetic_energy": "Na 52%, O 44%"}, {"frequency_cm-1": 154, "symmetry": "Ag", "relative_intensity": null, "raman_active": true, "kinetic_energy": "Na 74%, O 18%"}, {"frequency_cm-1": 191, "symmetry": "B1u (∥ c)", "relative_intensity": 10, "raman_active": false, "kinetic_energy": "Na 70%, O 25%"}, {"frequency_cm-1": 197, "symmetry": "B3g", "relative_intensity": null, "raman_active": true, "kinetic_energy": "Na 78%, O 20%"}, {"frequency_cm-1": 435, "symmetry": "B2g", "relative_intensity": null, "raman_active": true, "kinetic_energy": "O 100%", "motion": "bends ClO₄ groups"}, {"frequency_cm-1": 437, "symmetry": "Au", "relative_intensity": null, "raman_active": false, "kinetic_energy": "O 100%", "motion": "bends ClO₄ groups"}, {"frequency_cm-1": 479, "symmetry": "Ag", "relative_intensity": null, "raman_active": true, "kinetic_energy": "O 100%", "motion": "bends ClO₄ groups"}, {"frequency_cm-1": 484, "symmetry": "B2u (∥ b)", "relative_intensity": 0, "raman_active": false, "kinetic_energy": "O 100%", "motion": "bends ClO₄ groups"}, {"frequency_cm-1": 600, "symmetry": "B1u (∥ c)", "relative_intensity": 7, "raman_active": false, "kinetic_energy": "O 77%, Cl 23%", "motion": "bends ClO₄ groups"}, {"frequency_cm-1": 610, "symmetry": "B1g", "relative_intensity": null, "raman_active": true, "kinetic_energy": "O 78%, Cl 22%", "motion": "bends ClO₄ groups"}, {"frequency_cm-1": 611, "symmetry": "B3u (∥ a)", "relative_intensity": 7, "raman_active": false, "kinetic_energy": "O 78%, Cl 22%", "motion": "bends ClO₄ groups"}, {"frequency_cm-1": 618, "symmetry": "B3g", "relative_intensity": null, "raman_active": true, "kinetic_energy": "O 80%, Cl 19%", "motion": "bends ClO₄ groups"}, {"frequency_cm-1": 650, "symmetry": "B2u (∥ b)", "relative_intensity": 9, "raman_active": false, "kinetic_energy": "O 77%, Cl 23%", "motion": "bends ClO₄ groups"}, {"frequency_cm-1": 652, "symmetry": "Ag", "relative_intensity": null, "raman_active": true, "kinetic_energy": "O 77%, Cl 23%", "motion": "bends ClO₄ groups"}, {"frequency_cm-1": 963, "symmetry": "B2u (∥ b)", "relative_intensity": 0, "raman_active": false, "kinetic_energy": "O 100%", "motion": "stretches Cl–O symmetrically"}, {"frequency_cm-1": 964, "symmetry": "Ag", "relative_intensity": null, "raman_active": true, "kinetic_energy": "O 100%", "motion": "stretches Cl–O symmetrically"}, {"frequency_cm-1": 1096, "symmetry": "B1g", "relative_intensity": null, "raman_active": true, "kinetic_energy": "O 58%, Cl 42%", "motion": "stretches Cl–O antisymmetrically"}, {"frequency_cm-1": 1103, "symmetry": "B1u (∥ c)", "relative_intensity": 100, "raman_active": false, "kinetic_energy": "O 58%, Cl 42%", "motion": "stretches Cl–O antisymmetrically"}, {"frequency_cm-1": 1111, "symmetry": "Ag", "relative_intensity": null, "raman_active": true, "kinetic_energy": "O 58%, Cl 42%", "motion": "stretches Cl–O antisymmetrically"}, {"frequency_cm-1": 1113, "symmetry": "B3u (∥ a)", "relative_intensity": 88, "raman_active": false, "kinetic_energy": "O 57%, Cl 43%", "motion": "stretches Cl–O antisymmetrically"}, {"frequency_cm-1": 1134, "symmetry": "B2u (∥ b)", "relative_intensity": 90, "raman_active": false, "kinetic_energy": "O 57%, Cl 43%", "motion": "stretches Cl–O antisymmetrically"}, {"frequency_cm-1": 1161, "symmetry": "B3g", "relative_intensity": null, "raman_active": true, "kinetic_energy": "O 56%, Cl 43%", "motion": "stretches Cl–O antisymmetrically"}]}, "ground_state": {"method": "r²SCAN", "program": "dft", "energy_above_hull_meV_per_atom": 66, "magnetic_order": "none"}, "notes_on_the_results": {"notes": ["The second strongest line, at 1134 cm⁻¹, is 90% as strong as the strongest, so a small error could make them change places.", "The Born charges, as means over directions and each element's atoms, are 1.18 for Na, 3.26 for Cl and −1.11 for O. A line's dipole needn't follow from the mean Born charges, since their principal values run from −1.92 to −0.69 for O."]}, "run_times": {"this_property": ["r²SCAN DFPT Γ-point phonons, permittivity and Born charges with their ground state (12 atoms, 72 k-points, further k-points of its own for the field's response): 16 s on 16 vCPUs (AMD EPYC)."]}}